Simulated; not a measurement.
{"fragment": "SiHCl3", "formula": "SiHCl3", "face": "Mo(110)", "about": "Part of a network of reactions for the thermal atomic layer deposition of Mo on itself. The slab was cut from the crystal at rev-vdW-DF2's lattice (a = 3.149 Å), and is 6.7 Å thick, with its lowest 50% of atoms held. In rev-vdW-DF2's tests of this slab with Cl, CO and an adatom, a finer k-mesh than the energies' moved an energy of adsorption by up to 0.03 eV (1.5%), a wider cell (where the site was the same) by 0.02 eV (0.8%), and more held layers by 0.02 eV (0.9%), where the percentages are of those energies' mean size. ", "method": "Plane-wave PAW DFT. rev-vdW-DF2 made the structures and vibrations, from starts that learned potentials proposed, and r²SCAN+rVV10, optB88-vdW and RPBE are single points on those structures. optB88-vdW is close kin to rev-vdW-DF2, so their agreement shows little, and RPBE has no dispersion, so it binds large fragments too weakly. A star marks what is adsorbed. Each fragment is alone in its cell on a clean face, where a film that grows is crowded and rough. Energies are electronic, with no zero-point energy unless they say so. The slab is Mo64, with its lowest 32 atoms held, in a cell of 1.12 nm² by 25 Å, with a dipole correction. Its k-mesh is 2×2 shifted for structures and 3×3 for energies, which are extrapolated from a Gaussian smearing of 0.2 eV. Each energy had a search for lower electronic states. rev-vdW-DF2's also tested for a magnet, and the other methods have spin only where it found one. Free molecules and solids were relaxed in rev-vdW-DF2 too, in cells and meshes of their own, and each method has one cutoff for them and the slab. Atoms count as bonded within 1.22 times the sum of their covalent radii plus 0.1 Å, and hollows of different stacking aren't told apart. Wavenumbers are with the slab held still, so by the reduced mass the stretch of a bond to one of its atoms is too low, by up to about half where that atom is much the lighter.", "search": "The learned potential PET-MAD relaxed 112 starts, which were made by bringing the free molecule down onto the face, so a form that lies behind a barrier isn't among them. It then tried 64 changes to the lowest. Another learned potential relaxed 144 more starts. DFT relaxed 5 of the proposed structures.", "known_errors": ["Against 9 binding energies of H, O and small molecules on Ru, Rh and Ir, derived from measurements, the mean absolute error was 0.33 eV (29% of the mean size) in rev-vdW-DF2, 0.49 (43%) in r²SCAN+rVV10, 0.33 (29%) in optB88-vdW and 0.29 (25%) in RPBE. In rev-vdW-DF2, all of them were too strong. RPBE's error is mostly that of NH₃ and two alkanes, which it binds too weakly or not at all. In rev-vdW-DF2, 7 differences between them of over 0.2 eV (0.61 on average) were 25% off, and 100% had the right sign. So rev-vdW-DF2 missed our pass mark (0.2 eV and 25%, with differences under 50% off and 85% right in sign). Trends between faces are barely tested. No measured case had a halogen, a precursor or a large ligand, or was on Mo or a compound.", "A random 75 early fragments were searched again, about three times as hard and from another seed. In rev-vdW-DF2 that found a state over 0.1 eV lower (3% of a mean formation energy) in 6 of them, by at most 0.8 eV. The larger ones among them had had about 50 to 65 starts on PET-MAD, where later ones have 112."], "first_starts_that_became_something_else_on_PET-MAD": {"SiCl* + 2 Cl* + H*": 43, "SiCl2* + Cl* + H*": 7, "SiH* + 3 Cl*": 7}, "adsorption_energy_eV": {"reaction": "SiHCl3(g) → SiHCl3*", "rev-vdW-DF2": -0.62, "r²SCAN+rVV10": -0.75, "optB88-vdW": -0.66, "RPBE": 0.56, "range": "1.31 eV, 202% of their mean size (0.13 eV without RPBE)", "signs": "differ, but only by RPBE's"}, "formation_energy_eV": {"reaction": "3 HCl(g) + SiH4(g) → SiHCl3* + 3 H2(g)", "rev-vdW-DF2": -3.04, "r²SCAN+rVV10": -3.28, "optB88-vdW": -3.16, "RPBE": -1.58, "range": "1.70 eV, 61% of their mean size (0.24 eV without RPBE)", "signs": "agree"}, "desorption": {"about": "Whole, by detailed balance with an ideal gas, assuming that every collision sticks with no barrier, on 15 sites a nm². It may react sooner. The adsorbate's atoms vibrate harmonically on a rigid slab, with imaginary modes and those under 50 cm⁻¹ raised to that, which understates the entropy of what is loosely bound.", "°C": [200, 300, 400], "rev-vdW-DF2_zero_point_change_on_adsorbing_eV": 0.0, "free_energy_of_adsorption_at_10_Pa_eV": {"rev-vdW-DF2": [0.6, 0.84, 1.08], "r²SCAN+rVV10": [0.47, 0.71, 0.95], "optB88-vdW": [0.56, 0.8, 1.04]}, "log10_rate_constant_per_s": {"rev-vdW-DF2": [10.2, 11.2, 11.8], "r²SCAN+rVV10": [8.9, 10.1, 10.9], "optB88-vdW": [9.8, 10.8, 11.5], "range": [1.3, 1.1, 0.9]}, "unbound_at_this_structure_or_too_weakly_bound_for_a_rate_in": ["RPBE"]}, "in_rev-vdW-DF2": {"bonded": "Cl to 1 Mo (×3)", "bonds_to_the_slab_Å": {"Cl1–Mo(s)": [2.75], "Cl4–Mo(s)": [2.82], "Cl5–Mo(s)": [2.75]}, "own_bonds_Å": {"Cl1–Si2": 2.07, "Si2–H3": 1.48, "Si2–Cl4": 2.06, "Si2–Cl5": 2.07}, "bader_charge_e": -0.16, "bader_charges_e": {"Cl1": -0.76, "Si2": 2.73, "H3": -0.61, "Cl4": -0.76, "Cl5": -0.76}, "work_function_eV": {"clean": 4.84, "with_it": 3.82}, "d_band_centre_of_the_bonded_atoms_when_clean_eV": -0.21, "largest_move_of_a_slab_atom_Å": 0.06, "wavenumbers_cm-1": "43 46 53 73 87 99 153 160 193 411 517 518 691 705 2205", "structure_Å": "Cl1 0.00 0.00 2.79; Si2 -0.20 -1.93 3.49; H3 -0.23 -1.91 4.97; Cl4 1.39 -3.06 2.82; Cl5 -1.96 -2.77 2.79; Mo(s) 0.13 -0.22 0.06; Mo(s) 1.04 -2.82 0.04; Mo(s) -1.71 -2.82 0.06"}, "doubts": ["Some of these results are doubtful; see the notes after them."], "notes_on_the_results": {"doubts": ["In DFT 1 of its 5 starts didn't stay whole, and the lowest of those became SiCl* + 2 Cl* + H*, so this minimum may be a high and short-lived one, whose energy is no guide to how strongly the face binds it."]}, "run_times": ["a search for a fragment's poses with the learned potential PET-MAD (69 atoms): 430 s on 16 vCPUs (AMD EPYC).", "relaxations with a learned potential, and not DFT (69 atoms): 29 s on one shared H100.", "rev-vdW-DF2 relaxation of a slab, 6 runs (64 to 69 atoms): 29 to 348 s each on 16 vCPUs (AMD EPYC).", "rev-vdW-DF2 single point on a slab, with a search for lower electronic states, 3 runs (64 to 69 atoms): 20 to 373 s each on 16 vCPUs (AMD EPYC).", "r²SCAN+rVV10 single point on a slab, with a search for lower electronic states, 2 runs (64 to 69 atoms): 166 to 239 s each on 16 vCPUs (AMD EPYC).", "optB88-vdW single point on a slab, with a search for lower electronic states, 2 runs (64 to 69 atoms): 41 to 72 s each on 16 vCPUs (AMD EPYC).", "RPBE single point on a slab, with a search for lower electronic states, 2 runs (64 to 69 atoms): 45 to 48 s each on 16 vCPUs (AMD EPYC).", "rev-vdW-DF2 force constants of an adsorbate by finite differences in the DFT code (69 atoms): 599 s on 16 vCPUs (AMD EPYC)."]}